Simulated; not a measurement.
{"formula": "SnB4O7", "space_group": "Pmn2_1", "property": "point defect", "of": {"defect": "C on O's site", "site": ["O", "4b", 0.2189, 0.8713, 0.2684]}, "method": {"name": "r²SCAN supercell at one k-point, searched from several starting structures in PBEsol, corrected for its size, and set against HSE06's band edges", "program": "VASP 6.6.1, with our DFT code for the band edges and the permittivity, and pydefect 0.10.1 for the correction", "known_error": "Twenty-four acceptors' levels were 0.26 eV from measured ones on average, and mostly too deep; formation energies were 0.5 eV off for Schottky and Frenkel pairs, nearly all in halides, and a like calculation of neutral oxygen vacancies was 0.8 eV off."}, "notes": ["The remaining notes are on the crystal's structure and ground state.", "The measured crystal that matches it was made under high pressure, and may be only metastable at normal pressure.", "The gap in r²SCAN is typically 20 to 30% too narrow, by our tests."], "caution": "Some of these results are doubtful; see the notes after them.", "structure": {"cell": {"a": 10.872, "b": 4.451, "c": 4.237}, "sites": [["Sn", "2a", 0, 0.1705, 0], ["B", "4b", 0.1227, 0.6721, 0.445], ["B", "4b", 0.2489, 0.8238, 0.9143], ["O", "2a", 0, 0.768, 0.3361], ["O", "4b", 0.1382, 0.7273, 0.7744], ["O", "4b", 0.143, 0.3591, 0.3645], ["O", "4b", 0.2189, 0.8713, 0.2684]], "relaxed_in": "r²SCAN", "starting_structure": "a measured one from the Crystallography Open Database"}, "values": {"host_band_gap_eV": 4.79, "stable_charges": [0, -1, -2], "further_charges_may_be_stable": true, "transition_levels": [{"charges": "0/-1", "above_valence_band_eV": 1.01, "below_conduction_band_eV": 3.79}, {"charges": "-1/-2", "above_valence_band_eV": 2.35, "below_conduction_band_eV": 2.44}], "formation_energy_with_fermi_level_at_valence_band_top_eV": {"0": 4.86, "-1": 5.86, "-2": 8.22}, "formation_energy_with_fermi_level_in_mid_gap_eV": 3.42, "growth_for_these_energies": {"favours_the_defect": "most", "chemical_potentials_from_elements_at_0_K_eV": {"C": 0.0, "O": -2.96}, "in_equilibrium_with": ["elemental C", "elemental Sn", "solid B₂O₃ from the Materials Project"]}, "unpaired_electrons": {"0": 0, "-1": 1, "-2": 0}, "capture_of_a_carrier": {"charge_before": -1, "captures": "electron", "zero_phonon_line_eV": 2.44, "relaxation_energy_eV": 1.52, "mean_phonon_energy_meV": 75, "huang_rhys_factor": null, "classical_barrier_to_nonradiative_capture_eV": 0.14, "emission_peak_if_radiative_eV": 0.92, "emission_width_at_300_K_eV": 0.84}}, "ground_state": {"method": "r²SCAN", "program": "our DFT code", "energy_above_hull_meV_per_atom": 0, "magnetic_order": "none"}, "notes_on_the_results": {"notes": ["Charges from 0 to −2 were calculated, in a supercell of 120 atoms whose images lie 9.6 Å apart. There, at one mean-value k-point, away from Γ, VASP relaxed eleven defect structures with PBEsol, and then, with r²SCAN, the best at each charge that the defect held. A relaxation stops, often at its first step in the second functional, once it is predicted to gain under 4 meV more in the first or 8 meV in the second, and that gain is counted. One that runs out of steps may have up to 50 meV left. The size correction (after Kumagai and Oba) uses a static permittivity of 13 to 27 by axis. Of three sites it is on the one that is lowest at a charge of −2, by 0.86 and 1.01 eV in PBEsol. Its other charges were started only there, and on another site its levels may differ. Of the four sites that O has, only three were calculated.", "Aligned by the mean electrostatic potential, HSE06's valence-band top lies 0.54 eV below r²SCAN's, and its conduction-band bottom 0.20 eV above r²SCAN's, whose gap is 4.05 eV with the supercell's settings. These values leave out spin–orbit coupling, which narrows the ground state's gap by 0.05 eV. Unless it is said below, a deep level stays put while those edges move, so its depth changes by that edge's shift.", "At a charge of −2, it has 3 B at 1.55 Å and 1 Sn at 2.36 Å, where O had 3 B at 1.53 to 1.56 Å, and one Sn atom has moved 0.7 Å towards the defect's site. At a charge of −1, with one unpaired electron and 60% of the atoms' spin on one C, it has 3 B at 1.56 Å, where O had 3 B at 1.53 to 1.56 Å. At a charge of 0, it has 3 B at 1.59 Å, where O had 3 B at 1.53 to 1.56 Å.", "At a charge of −1 the defect can capture an electron from the conduction-band bottom, which frees 2.44 eV. The atoms then move, by 7.6 amu^½ Å in mass-weighted distance, and give 1.52 eV to phonons, so the emission peaks at 0.92 eV. Of that relaxation, 0.46 eV is the correction for the cell's size, mostly for the ions' polarisation beyond it. The motion and its forces are only those within the cell. By the forces that set off that motion, the phonons' mean energy is 75 meV, and so the Huang–Rhys factor is 20. That makes the band 0.80 eV wide at half its height in the cold, and 0.84 eV at 300 K. The two states' parabolas cross 0.14 eV up, which is the classical barrier to capture without light. Any error in HSE06's gap passes into these energies. Stiff modes rule the phonons' mean energy, and far softer ones the atoms' motion, so that Huang–Rhys factor can't be trusted. In our tests in GaN, this method's emission peaks were 0.15 to 0.9 eV too low.", "No run was made at a positive charge, since the search stops where PBEsol shows no level of the defect's own for more holes, so such a state isn't ruled out.", "O₂ is taken as no richer than at 1000 K and 1 bar, and all else is at 0 K. With the Fermi level less than 0.68 eV below the conduction-band bottom its energy is below zero, so it would form until it had pushed the Fermi level back.", "Only the nearest neighbours are listed, so longer bonds may be left out. HSE06 often makes so wide a gap too narrow, by a few tenths of an eV or, in the widest, by over 2 eV, so levels may lie further from one edge or both than is given, and one just inside the true gap may be missed. The edges' error also passes into the formation energies of charged states, and of those with a shallow or localised carrier."]}, "run_times": {"this_property": ["Our DFT code, r²SCAN single point (24 atoms, 60 k-points): 15 s on 4 vCPUs (AMD EPYC).", "Our DFT code, HSE06 single point with band energies (24 atoms, 36 k-points, bands at 1 k-point): 51 s on 16 vCPUs (AMD EPYC).", "Our DFT code, r²SCAN single point with band energies (24 atoms, 147 k-points, bands at 4 k-points): 25 s on 4 vCPUs (AMD EPYC).", "Our DFT code, r²SCAN DFPT Γ-point phonons, permittivity and Born charges with their ground state (24 atoms, 60 k-points, further k-points of its own for the field's response): 56 s on 16 vCPUs (AMD EPYC).", "pydefect, finite-size charge corrections, 12 runs: 2 to 3 s each on 4 vCPUs (AMD EPYC), summing to 27 s.", "Its runs, timed or not, include those on the perfect crystal, and any on an element, but not those behind its hull of competing phases."]}}